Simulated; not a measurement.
{"formula": "InAl4S7", "space_group": "Pmn2_1", "property": "spontaneous polarisation and its reversal", "method": {"name": "r²SCAN, with a search for a non-polar structure from which the Berry phase could be followed, at 0 K", "program": "The DFT code, with our own scripts for that search", "known_error": "The error of these figures isn't known, since our tests against measurement counted no such run."}, "notes": ["The search went on to far references, which take a large shear, or a shift of over 1.2 Å for some atom or 0.56 Å as a root mean square.", "Of six far references that were found, DFT was given only the two that a learned potential, PET-OMat, chose after relaxing each itself. No value here is the potential's.", "References were sought only in the cell of the crystal's magnetic order. An antipolar order that needs a larger cell wasn't tried, and could lie far lower, even below the crystal.", "The remaining notes are on the crystal's structure and ground state.", "r²SCAN can choose the wrong magnetic order, or give one to a crystal that really has none."], "caution": "Some of these results are doubtful; see the notes after them.", "values": {"spontaneous_polarisation_μC_per_cm2": null, "switching_barrier_upper_bound_meV_per_atom": null, "polar_well_depth_upper_bound_meV_per_atom": null, "ideal_switching_field_upper_bound_MV_per_cm": null}, "structure": {"cell": {"a": 15.118, "b": 6.391, "c": 6.035}, "sites": [["In", "2a", 0, 0.0629, 0], ["Al", "4b", 0.1238, 0.3432, 0.4881], ["Al", "4b", 0.2446, 0.8214, 0.496], ["S", "2a", 0, 0.16, 0.5776], ["S", "4b", 0.1233, 0.6673, 0.6066], ["S", "4b", 0.126, 0.3202, 0.1105], ["S", "4b", 0.2448, 0.1621, 0.6153]], "relaxed_in": "r²SCAN", "starting_structure": "a calculated one from the Alexandria database"}, "ground_state": {"method": "r²SCAN", "program": "dft", "energy_above_hull_meV_per_atom": 69, "magnetic_order": "antiferromagnetic"}, "notes_on_the_results": {"notes": ["Those differ slightly, which adds to the error of any difference between the runs, and can by itself fail a check.", "No polarisation or barrier is given. The reference is a non-polar structure halfway to the reversed crystal, but it came out with no gap, or one under 0.15 eV, which in a magnet may be a failing of the calculation. Each atom is taken straight to a nearby place of its kind in the reversed copy, so routes on which a group turns far, and most on which layers slide, aren't tried.", "Relaxed with its symmetry held, the reference has space group Pmmn, and came out 92.9 meV per atom above the crystal.", "With its own axes and origin (choice 2), it has a = 4.816 Å, b = 16.173 Å and c = 6.444 Å, with In at 2a (0.25, 0.25, 0.115), Al at 4e (0.25, 0.517, 0.8175), Al at 4e (0.25, 0.633, 0.3491), S at 2b (0.25, 0.75, 0.1484), S at 4e (0.25, 0.11, 0.6776), S at 4e (0.25, 0.5052, 0.176) and S at 4e (0.25, 0.6487, 0.7018).", "This reference did relax, but we give no depth for the polar well where a calculation on its route failed or is in doubt.", "A far one, in space group C222_1, lies 162 meV per atom above the crystal. It gives no polarisation, since a point on the way to it came out with no gap, or one under 0.15 eV, which in a magnet may be a failing of the calculation.", "A far one, in space group Pmmm, lies 233 meV per atom above the crystal. It gives no polarisation, since it came out with no gap, or one under 0.15 eV, which in a magnet may be a failing of the calculation.", "The remaining notes are on the crystal's structure and ground state.", "Where a spin is spread over several atoms, as here, the gap in r²SCAN was typically about half of HSE06's in our tests."]}, "run_times": {"this_property": ["r²SCAN relaxation, 13 runs (48 atoms): from 28 s (108 k-points, 4 steps) to 2.4 min (8 k-points, spin-polarised, 16 steps) on 16 vCPUs, summing to 19 min.", "The learned potential PET-OMat, screening of polarisation-switching paths (48 atoms, 6 paths): 44 s on 4 vCPUs (Intel Xeon).", "r²SCAN single point with band energies, 2 runs (48 atoms, 24 k-points): 35 s (bands at 15 k-points) and 69 s (bands at 49 k-points) on 16 vCPUs (Intel Xeon).", "r²SCAN single point with Berry-phase polarisation, 8 runs (48 atoms, 20 k-points): from 17 s to 2.1 min (spin-polarised) on 16 vCPUs (Intel Xeon), summing to 7.2 min.", "r²SCAN single point with Berry-phase polarisation, 4 runs (48 atoms, 20 k-points, spin-polarised): 9.4 to 17 min each on 16 vCPUs (Intel Xeon), summing to 52 min.", "Together these used 21 vCPU-hours."]}}